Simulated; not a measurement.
{"formula": "Y2ScIrGa3Ge2", "space_group": "Amm2", "property": "Bader charges", "method": {"name": "r²SCAN, with Bader's analysis of the density", "program": "our DFT code", "known_error": "In our tests on over 100 crystals, our DFT code's and VASP's mean charges of an element differed by 0.01 e in the median, and by about 0.3 e at most, in perchlorates, where our DFT code's match a calculation with all the electrons."}, "notes": ["A Bader charge is not an oxidation state: in a salt it's usually smaller, and in an alloy it also counts how the atoms share the space.", "Our own script averages the atoms' charges, and gives any maximum of the density on a bond between two like atoms of a non-metal or metalloid to those atoms.", "Electrons between the atoms, as in an electride, count as an atom's unless the density has a maximum there.", "The values leave out spin–orbit coupling."], "values": {"mean_charges_e": {"Y": 1.62, "Sc": 1.54, "Ir": -1.78, "Ga": 0.05, "Ge": -1.57}, "mean_basin_volumes_Å3": {"Y": 15.4, "Sc": 11.9, "Ir": 24.8, "Ga": 16.7, "Ge": 26.1}}, "structure": {"cell": {"a": 4.154, "b": 11.795, "c": 6.929}, "sites": [["Y", "4d", 0, 0.2061, 0], ["Sc", "2a", 0, 0, 0.3861], ["Ir", "2a", 0, 0, 0.7776], ["Ga", "2b", 0.5, 0, 0.0209], ["Ga", "4e", 0.5, 0.1168, 0.6716], ["Ge", "4e", 0.5, 0.1599, 0.292]], "relaxed_in": "r²SCAN", "starting_structure": "a calculated one from the Open Quantum Materials Database"}, "ground_state": {"method": "r²SCAN", "program": "our DFT code", "energy_above_hull_meV_per_atom": 3, "magnetic_order": "none"}, "run_times": {"this_property": ["Our DFT code, r²SCAN single point with Bader charges (9 atoms, 480 k-points): 52 s on 4 vCPUs (AMD EPYC)."]}}